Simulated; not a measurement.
{"formula": "Zn2MnO4", "space_group": "P4_322", "property": "band gap and magnetic moments under pressure", "method": {"name": "r²SCAN+U (U = 1.7 eV on Mn), from cells of slightly less and more volume with the shape and atoms relaxed, at 0 K", "program": "dft", "known_error": "In our tests of r²SCAN on nine mostly stiff crystals without moments, the gap's dE/d ln V was on average 1.0 eV from the measured one and its dE/dP 7 meV per GPa, though a soft crystal's error per GPa can be many times that, and those tests say nothing of a magnet's slopes."}, "notes": ["The remaining notes are on the crystal's structure and ground state.", "In our tests on oxides, the gap in r²SCAN with a U missed measured ones by 0.5 eV on average, and was about as often too wide as too narrow.", "r²SCAN+U can choose the wrong magnetic order, or give one to a crystal that really has none."], "structure": {"cell": {"a": 5.926, "c": 8.234}, "sites": [["Zn", "4a", 0, 0.2451, 0], ["Zn", "4c", 0.25, 0.25, 0.625], ["Mn", "4b", 0.5, 0.2523, 0], ["O", "8d", 0.0318, 0.271, 0.2522], ["O", "8d", 0.2686, 0.4833, 0.0185]], "relaxed_in": "r²SCAN+U (U = 1.7 eV on Mn)", "starting_structure": "a guess, made by putting other elements into another crystal's structure, and relaxing or resizing it with learned potentials"}, "values": {"gap_slope_with_pressure_meV_per_GPa": 15.7, "gap_slope_with_log_volume_eV": -2.89, "least_direct_gap_slope_with_log_volume_eV": -3.01, "log_moment_slope_with_log_volume": 0.49, "hydrostatic_bulk_modulus_GPa": 184}, "ground_state": {"method": "r²SCAN+U", "program": "dft", "energy_above_hull_meV_per_atom": 0, "band_gap_eV": 1.95, "magnetic_order": "antiferromagnetic"}, "notes_on_the_results": {"notes": ["With 2% less and more volume (steps of 0.02 in ln V), and the shape and atoms relaxed, in the same magnetic order, the pressure changes by +3.85 and −3.51 GPa, which is a bulk modulus of 184 GPa. Each 1% of volume changes a by 0.31% and c by 0.38%.", "The r²SCAN+U gap changes by +58 meV when squeezed and by −58 meV when stretched, so dE/d ln V is −2.89 eV and dE/dP is 15.7 meV per GPa.", "The least direct gap changes by +60 meV when squeezed and by −60 meV when stretched, so its dE/d ln V is −3.01 eV and its dE/dP is 16.4 meV per GPa.", "The integral of the spin density's size, which is 0.48 μB per atom, changes by −0.95% when squeezed and by +1.01% when stretched, so d ln m/d ln V is 0.49."]}, "run_times": {"this_property": ["r²SCAN+U relaxation in a fixed cell, 5 runs (56 atoms, 5×5×5 k-mesh, spin-polarised): from 69 s (2 steps) to 1.8 min (5 steps) on 16 vCPUs (AMD EPYC), summing to 7.5 min.", "r²SCAN+U single point with band energies, 3 runs (56 atoms, 5×5×5 k-mesh, bands at 29 k-points, spin-polarised): 74 to 90 s each on 16 vCPUs (AMD EPYC), summing to 4.1 min.", "Together these used 3.1 vCPU-hours."]}}